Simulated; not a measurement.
{"formula": "CsPbI3", "space_group": "Pnma", "property": "the band gap as a Kohn–Sham gap plus an explicit derivative discontinuity", "method": {"name": "the GLLB-SC potential, starting from the crystal as relaxed in r²SCAN+rVV10", "program": "GPAW 26.7.0", "run_in": "GLLB-SC", "in_general": "Kuisma and colleagues' potential (2010) models exact exchange, and jumps when an electron is added. It runs self-consistently on the ground state's structure, in any antiferromagnetic order, without spin–orbit coupling. Against measured gaps (Tran and Blaha's list, 2017), at measured cells, ours err by 0.35 eV without bias for 29 common s–p semiconductors. They average 0.8 eV too high for 19 wide-gap insulators, and 0.9 too low for four copper(I) compounds. GPAW gives the levels and the discontinuity, and our own scripts find the band edges. Any check in JDFTx uses pseudopotentials from an atomic solver of our own, since it can't read GPAW's files.", "caveats": ["Two forms have this group. This is the black perovskite, and the yellow form is calculated apart."]}, "values": {"band_gap_in_GLLB-SC_in_eV": 2.93, "excess_of_the_least_direct_gap_over_the_band_gap_in_GLLB-SC_in_eV": 0}, "structure": {"cell": {"a": 9.057, "b": 12.462, "c": 8.275}, "sites": [["Cs", "4c", 0.09, 0.25, 0.4608], ["Pb", "4a", 0, 0, 0], ["I", "4c", 0.4975, 0.25, 0.5826], ["I", "8d", 0.1898, 0.5392, 0.6788]], "relaxed_in": "r²SCAN+rVV10", "starting_structure": "a measured one from the Crystallography Open Database"}, "notes_on_the_results": {"notes": ["Band gap in GLLB-SC, by GPAW, on the structure that r²SCAN+rVV10 gave: 2.93 eV, direct, at Γ.", "The Kohn–Sham levels lie 2.07 eV apart, and the derivative discontinuity raises the empty ones by 0.86 eV.", "Band gap in r²SCAN+rVV10 itself, by our DFT code in the ground state: 2.06 eV, direct, at Γ."]}, "run_times": {"this_calculation": ["GPAW, GLLB-SC ground state and band-edge search (20 atoms, 18 k-points): 16 min on 16 vCPUs (AMD EPYC)."]}}